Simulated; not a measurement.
{"material": "amorphous SiO₂/largely crystalline HfO₂ with an oxide layer of Dy, at 3.6×10¹⁴ cations/cm²", "family": "thinner and thicker dipole layers between amorphous silica and largely crystalline hafnia", "design": {"dopant": "Dy", "codopant": null, "share": 50, "cations": 4}, "added_cations_1e14_per_cm2": {"Dy": 3.63}, "method": "Learned potentials made this structure. NEP89 quenched the two films, and PET-MAD relaxed them, and then, with every mass set to 25 u, melted the middle of the stack at 5000 K, held it at 3200 K for 4.5 ps, cooled it to 1400 K in 9 ps and then to 100 K, and relaxed it. r²SCAN in our DFT code at 500 eV (PAW, Γ point, dipole correction) then relaxed it for up to 12 steps, towards 0.12 eV/Å. Atoms tagged 0 stayed where the potentials put them, and those tagged 2 moved as one body. The undoped stacks' and crystalline oxides' values were calculated beforehand in our DFT code, with the same PAW files. A threshold shift is the vacuum step of a blank, which is the same stack with a layer of HfO₂, less this stack's. The learned potential is poor for open 4f shells, so it melted Y in place of Dy, and only the DFT relaxation tells the two apart. There Dy is trivalent, with its 4f electrons held in the core, so their levels are left out of the gap. The blank's layer has as many cations as this one. What HSE06 adds to the blank is taken from a blank with eight. No cell was tested for whether bonds still join the silica to the hafnia.", "check_against_measurements": "At this dose the method failed its check. With La, Al and Y, mean shifts from the blank were 0.165 V off, where predicting no shift gives 0.166, though the three came out in the measured order. From the stack with no layer, which wasn't the check's zero, they were 0.05 V off. The measured values were interpolated or scaled from other doses, and the other elements and quantities are unchecked at this one. Measured with Dy alone, in other stacks: about −0.25 V from a 1 nm cap, of which an unknown share reached the interface (Van Elshocht et al., Journal of Vacuum Science and Technology B 27, 209, 2009).", "limits": "There is no silicon channel, gate metal or fixed charge, and the layer was put at the interface by hand. The potentials have no explicit long-range electrostatics. PET-MAD's energies favour large dipoles more than r²SCAN's do, so it probably exaggerates differences between layers. The slab's free faces can set its gap. The melt's height is fixed by an assumed volume for each oxide, which the added thickness mostly repeats.", "note": "This is one small glass. Its step scatters from glass to glass by 0.6 to 1.2 V, depending on the layer, so only the mean of many is a prediction. A state's shares are as our DFT code divides it among the atoms, and another division would give other shares.", "caution": "Some of these results are doubtful; see the notes after them.", "zero_of_the_shifts": "The blank only adds HfO₂ to HfO₂, which should shift nothing, yet its vacuum step lies 0.21 ± 0.05 V from that of the stack with no layer, for an unknown cause. So the zero of these shifts is unsure by about that much, and those from the blank were mostly more negative than the measured ones. This layer's mean shift is negative from the blank and positive from the stack with no layer, so the calculation doesn't show which way it moves a threshold.", "threshold_shift_of_all_cells_V": {"mean": -0.096, "standard_error": 0.072, "cells": 127, "mean_from_the_stack_with_no_layer": 0.116}, "r2SCAN": {"vacuum_step_hafnia_less_silica_eV": -1.11, "slab_gap_eV": 4.339, "highest_filled_state_shares": {"Si": 0.0, "O": 0.93, "Hf": 0.04, "Dy": 0.02}, "lowest_empty_state_shares": {"Si": 0.0, "O": 0.39, "Hf": 0.61, "Dy": 0.0}, "threshold_shift_V": -0.825, "largest_force_left_eV_per_angstrom": 0.091, "dopants": {"Dy": {"effective_coordination_number": 4.89, "oxygen_bond_angstrom": 2.237, "share_of_its_oxygens_on_Si": 0.72, "share_of_its_oxygens_on_Hf": 0.39}}, "Si_O_Si_bridges": 43, "oxygens_on_one_Si": 10, "O_O_bonds": 0}, "structure_from_the_learned_potentials": {"cell_angstrom": [10.5, 10.5, 28.0], "elements": "Si O O O O Si Si O O O Si O Si O O Si Si O Si Si O O O O O O O Si O O Si O O O O O O O Si O Si Si O O Si O Si O O O O Si O O O O Si O O O Si O O Si O O Si O O Si Si Si O Hf Hf O O O O O O O O Hf O Hf O O O O O Hf O Hf O Hf O O O O O Hf Hf O O Hf Hf O O O O O Hf Hf O O O O Hf Hf O O O O Hf Hf O O O O Hf Hf O O Hf Hf O Hf Hf O O O Hf O O Dy O O O Dy O O Dy Dy", "tags": "0000010110110111001010101011001011000011011001010110110111100001101001002212221211111122212121211221211122121112221111221221121112222221122122111111111111", "positions_angstrom": [[2.89, 8.423, 5.858], [7.888, 6.806, 6.206], [8.286, 2.009, 7.184], [9.665, 8.575, 5.71], [4.387, 8.602, 5.282], [8.919, 1.575, 12.727], [6.776, 9.222, 8.739], [4.218, 3.458, 9.768], [3.239, 5.949, 13.454], [8.072, 8.752, 7.876], [1.893, 8.85, 11.535], [7.734, 4.909, 10.778], [1.938, 3.24, 6.925], [7.221, 0.017, 9.582], [9.754, 6.465, 13.273], [9.062, 5.101, 9.919], [1.843, 8.073, 8.399], [3.144, 2.26, 6.445], [9.617, 7.303, 11.842], [1.388, 6.0, 6.4], [5.999, 1.902, 10.686], [4.971, 0.527, 5.693], [3.07, 8.242, 12.496], [1.742, 9.541, 5.501], [7.276, 5.933, 14.049], [8.966, 5.626, 8.394], [9.947, 6.286, 10.647], [8.628, 6.597, 14.518], [0.643, 9.047, 7.858], [0.4, 2.81, 6.621], [0.076, 2.25, 10.034], [2.182, 4.626, 6.162], [5.455, 7.135, 12.23], [8.733, 0.769, 18.984], [7.006, 9.18, 5.448], [5.868, 2.868, 6.137], [1.496, 6.551, 7.931], [10.315, 5.756, 6.102], [4.158, 7.335, 13.288], [6.382, 8.021, 9.782], [8.16, 8.385, 6.281], [6.667, 0.451, 11.047], [7.753, 0.623, 12.187], [10.125, 0.452, 6.23], [8.85, 5.644, 6.771], [1.663, 2.359, 10.583], [0.329, 9.528, 6.32], [2.095, 8.314, 9.983], [4.987, 1.571, 8.196], [9.945, 3.713, 9.8], [4.658, 3.871, 12.686], [9.874, 1.693, 7.202], [9.983, 1.696, 11.44], [5.877, 9.654, 11.651], [2.157, 7.042, 5.422], [8.077, 7.917, 11.806], [6.468, 8.128, 11.41], [2.565, 4.713, 11.135], [0.349, 8.36, 11.974], [5.635, 9.435, 7.612], [4.702, 1.822, 6.604], [6.578, 3.609, 8.498], [3.113, 8.473, 7.475], [3.195, 4.49, 12.674], [1.938, 10.407, 11.834], [1.97, 3.516, 8.51], [2.632, 3.568, 9.987], [10.328, 1.296, 8.687], [8.047, 4.34, 6.307], [5.509, 2.639, 9.3], [7.188, 3.207, 7.029], [5.518, 9.542, 5.999], [3.496, 2.13, 20.89], [10.495, 0.659, 22.283], [1.916, 7.393, 17.399], [6.991, 2.129, 20.894], [5.24, 4.616, 22.66], [5.246, 7.058, 22.71], [6.67, 6.366, 17.392], [5.247, 9.866, 22.656], [9.893, 0.784, 13.75], [8.826, 3.468, 19.024], [8.608, 8.705, 18.978], [3.512, 10.126, 18.569], [5.262, 0.909, 19.053], [0.174, 4.671, 18.451], [10.492, 4.657, 20.703], [10.49, 7.38, 20.897], [0.0, 9.908, 20.698], [5.215, 8.8, 18.945], [1.748, 9.863, 22.654], [5.164, 7.751, 16.744], [3.492, 4.658, 20.704], [3.276, 4.755, 18.552], [10.493, 2.132, 20.896], [7.218, 4.811, 18.553], [1.785, 8.781, 19.048], [3.493, 7.378, 20.9], [8.741, 4.617, 22.658], [1.39, 5.336, 16.812], [6.998, 7.376, 20.891], [1.937, 1.995, 16.855], [8.519, 7.505, 17.21], [1.668, 6.061, 19.037], [1.747, 1.805, 22.706], [3.496, 0.659, 22.281], [5.293, 2.232, 17.553], [8.739, 7.061, 22.718], [0.039, 3.021, 17.054], [6.911, 8.83, 16.971], [10.47, 8.372, 17.268], [3.499, 9.903, 20.699], [6.994, 5.91, 22.287], [8.742, 3.247, 21.185], [3.87, 6.357, 17.49], [3.419, 8.806, 17.031], [1.447, 7.669, 15.345], [9.846, 0.372, 16.775], [6.992, 0.661, 22.285], [8.743, 8.496, 21.182], [7.084, 3.437, 17.134], [1.741, 4.613, 22.658], [8.747, 9.87, 22.65], [1.657, 1.003, 15.166], [8.725, 2.034, 17.445], [1.743, 8.494, 21.182], [3.802, 0.946, 17.014], [1.612, 0.682, 18.34], [8.999, 5.936, 18.462], [5.241, 1.81, 22.713], [5.242, 3.249, 21.185], [5.246, 8.495, 21.184], [1.737, 7.055, 22.712], [6.994, 9.906, 20.702], [10.488, 5.909, 22.288], [6.921, 10.104, 18.596], [1.757, 3.42, 19.038], [1.744, 3.247, 21.183], [3.49, 5.908, 22.29], [8.694, 8.148, 15.08], [8.741, 1.809, 22.712], [6.994, 4.654, 20.703], [10.41, 9.978, 18.576], [5.242, 3.822, 18.983], [9.384, 5.89, 15.774], [1.409, 1.553, 13.04], [6.916, 1.006, 17.079], [1.993, 3.737, 13.504], [8.327, 2.969, 13.191], [0.06, 9.576, 15.178], [4.736, 7.692, 14.755], [3.525, 3.391, 17.024], [6.796, 4.406, 12.629], [1.033, 5.678, 14.742]]}, "structure_after_r2SCAN": {"cell_angstrom": [10.5, 10.5, 28.0], "elements": "Si O O O O Si Si O O O Si O Si O O Si Si O Si Si O O O O O O O Si O O Si O O O O O O O Si O Si Si O O Si O Si O O O O Si O O O O Si O O O Si O O Si O O Si O O Si Si Si O Hf Hf O O O O O O O O Hf O Hf O O O O O Hf O Hf O Hf O O O O O Hf Hf O O Hf Hf O O O O O Hf Hf O O O O Hf Hf O O O O Hf Hf O O O O Hf Hf O O Hf Hf O Hf Hf O O O Hf O O Dy O O O Dy O O Dy Dy", "tags": "0000010110110111001010101011001011000011011001010110110111100001101001002212221211111122212121211221211122121112221111221221121112222221122122111111111111", "positions_angstrom": [[2.89, 8.423, 5.858], [7.888, 6.806, 6.206], [8.286, 2.009, 7.184], [9.665, 8.575, 5.71], [4.387, 8.602, 5.282], [8.888, 1.563, 12.673], [6.776, 9.222, 8.739], [4.217, 3.466, 9.749], [3.235, 5.917, 13.384], [8.072, 8.752, 7.876], [1.821, 8.849, 11.5], [7.79, 4.872, 10.791], [1.938, 3.24, 6.925], [7.211, 0.018, 9.58], [9.666, 6.385, 13.104], [9.09, 5.114, 9.907], [1.843, 8.073, 8.399], [3.144, 2.26, 6.445], [9.554, 7.333, 11.758], [1.388, 6.0, 6.4], [5.998, 1.917, 10.676], [4.971, 0.527, 5.693], [2.975, 8.221, 12.452], [1.742, 9.541, 5.501], [7.173, 5.903, 13.903], [8.966, 5.626, 8.394], [9.946, 6.363, 10.548], [8.548, 6.542, 14.336], [0.643, 9.047, 7.858], [0.4, 2.81, 6.621], [0.08, 2.272, 10.008], [2.182, 4.626, 6.162], [5.365, 7.128, 12.11], [8.662, 0.737, 18.667], [7.006, 9.18, 5.448], [5.868, 2.868, 6.137], [1.496, 6.551, 7.931], [10.315, 5.756, 6.102], [4.097, 7.324, 13.192], [6.34, 8.016, 9.74], [8.16, 8.385, 6.281], [6.631, 0.448, 11.031], [7.712, 0.608, 12.171], [10.125, 0.452, 6.23], [8.85, 5.644, 6.771], [1.661, 2.368, 10.573], [0.329, 9.528, 6.32], [2.047, 8.28, 9.977], [4.987, 1.571, 8.196], [10.005, 3.754, 9.773], [4.605, 3.779, 12.633], [9.874, 1.693, 7.202], [9.926, 1.727, 11.378], [5.814, 9.66, 11.606], [2.157, 7.042, 5.422], [8.019, 7.945, 11.74], [6.404, 8.13, 11.361], [2.561, 4.74, 11.09], [0.265, 8.407, 11.967], [5.635, 9.435, 7.612], [4.702, 1.822, 6.604], [6.578, 3.609, 8.498], [3.113, 8.473, 7.475], [3.178, 4.465, 12.623], [1.895, 10.409, 11.724], [1.97, 3.516, 8.51], [2.633, 3.575, 9.973], [10.328, 1.296, 8.687], [8.047, 4.34, 6.307], [5.505, 2.646, 9.289], [7.188, 3.207, 7.029], [5.518, 9.542, 5.999], [3.428, 2.068, 20.57], [10.427, 0.597, 21.964], [1.861, 7.349, 17.124], [6.923, 2.067, 20.575], [5.172, 4.555, 22.34], [5.178, 6.996, 22.391], [6.605, 6.339, 17.161], [5.179, 9.804, 22.337], [9.882, 0.746, 13.631], [8.754, 3.405, 18.7], [8.557, 8.671, 18.694], [3.425, 10.1, 18.269], [5.208, 0.862, 18.729], [0.088, 4.629, 18.155], [10.424, 4.595, 20.383], [10.422, 7.318, 20.578], [-0.068, 9.846, 20.379], [5.149, 8.74, 18.619], [1.68, 9.801, 22.334], [5.118, 7.738, 16.594], [3.425, 4.596, 20.385], [3.202, 4.706, 18.242], [10.425, 2.07, 20.577], [7.149, 4.744, 18.243], [1.713, 8.737, 18.748], [3.425, 7.316, 20.581], [8.673, 4.555, 22.339], [1.347, 5.274, 16.554], [6.93, 7.314, 20.572], [1.868, 1.99, 16.625], [8.463, 7.466, 16.98], [1.588, 6.004, 18.756], [1.679, 1.743, 22.387], [3.428, 0.597, 21.962], [5.23, 2.189, 17.229], [8.671, 6.999, 22.398], [-0.039, 2.994, 16.718], [6.881, 8.806, 16.698], [10.413, 8.33, 16.986], [3.431, 9.841, 20.38], [6.926, 5.848, 21.967], [8.674, 3.185, 20.866], [3.797, 6.326, 17.242], [3.332, 8.782, 16.754], [1.394, 7.597, 15.087], [9.793, 0.318, 16.49], [6.924, 0.599, 21.966], [8.675, 8.435, 20.863], [7.026, 3.416, 16.786], [1.673, 4.551, 22.339], [8.679, 9.808, 22.331], [1.625, 0.926, 14.976], [8.663, 1.993, 17.111], [1.675, 8.432, 20.863], [3.723, 0.923, 16.734], [1.548, 0.651, 18.084], [8.924, 5.887, 18.21], [5.173, 1.748, 22.393], [5.174, 3.187, 20.865], [5.178, 8.433, 20.864], [1.669, 6.993, 22.393], [6.926, 9.844, 20.382], [10.421, 5.847, 21.969], [6.872, 10.093, 18.289], [1.686, 3.353, 18.701], [1.676, 3.185, 20.863], [3.422, 5.846, 21.97], [8.641, 8.098, 14.847], [8.673, 1.748, 22.392], [6.926, 4.592, 20.384], [10.35, 9.943, 18.279], [5.182, 3.759, 18.662], [9.31, 5.833, 15.581], [1.376, 1.55, 12.941], [6.854, 0.973, 16.752], [1.945, 3.726, 13.414], [8.308, 2.943, 13.193], [0.033, 9.485, 14.927], [4.716, 7.726, 14.608], [3.466, 3.365, 16.706], [6.75, 4.311, 12.572], [0.937, 5.602, 14.52]]}, "notes_on_the_results": {"known_limit": "Where our DFT code holds a lanthanide's 4f shell in the core, it uses pslibrary's PAW files with an added f projector. That projector was set by agreement with VASP, so a repeat in VASP isn't wholly independent. "}, "run_times": ["melt and quench of 2 cells with the learned potential PET-MAD, 64 runs (154 atoms): 2,453 to 8,651 s each on 4 vCPUs (AMD EPYC, Intel Xeon).", "r²SCAN relaxation in our DFT code, 128 runs (154 atoms): 119 to 1,497 s each on 16 vCPUs (AMD EPYC, Intel Xeon).", "HSE06 single point in our DFT code, 4 runs (154 atoms): 420 to 805 s each on 16 vCPUs (AMD EPYC, Intel Xeon)."]}